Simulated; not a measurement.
{"formula": "Ca2ZnN2", "space_group": "I4/mmm", "property": "point defect", "of": {"defect": "N on Zn's site"}, "method": {"name": "r²SCAN supercell at one k-point, searched from several starting structures in PBEsol, relaxed in VASP, given its energies by single points in our DFT code, corrected for its size, and set against HSE06's band edges", "program": "VASP 6.6.1 for the supercells' structures, with our DFT code for their energies, our DFT code for the band edges and the permittivity, and pydefect 0.10.1 for the correction", "known_error": "This sort of defect wasn't checked systematically, but donors' levels deeper than 0.1 eV were 0.4 eV from measured ones on average, and anion vacancies' 0.6 eV; formation energies were 0.5 eV off for Schottky and Frenkel pairs, nearly all in halides, and a like calculation of neutral oxygen vacancies was 0.8 eV off. All those tests but the oxygen vacancies' had VASP's energies for the supercells, and not our DFT code's. The cells weren't relaxed again in our DFT code, which would usually change the energies only slightly."}, "notes": ["Charges from +3 to +1 were calculated, in a supercell of 60 atoms whose images lie 10.1 Å apart. There, at one mean-value k-point, away from Γ, VASP relaxed nine defect structures with PBEsol, and then, with r²SCAN, the best at each charge that the defect held. A relaxation stops, often at its first step in the second functional, once it is predicted to gain under 4 meV more in the first or 8 meV in the second, and that gain is counted. One that runs out of steps may have up to 50 meV left. The size correction (after Kumagai and Oba) uses a static permittivity of 14.0 to 14.1 by axis.", "N₂ is taken as no richer than at 1000 K and 1 bar, and all else is at 0 K."], "caution": "Some of these results are doubtful; see the notes after them.", "values": {"host_band_gap_eV": 1.65, "stable_charges": [3, 1], "further_charges_may_be_stable": true, "transition_levels": [{"charges": "+3/+1", "above_valence_band_eV": 0.42, "below_conduction_band_eV": 1.23}], "formation_energy_with_fermi_level_at_valence_band_top_eV": {"+3": 0.43, "+2": 0.97, "+1": 1.27}, "formation_energy_with_fermi_level_in_mid_gap_eV": 2.09, "growth_for_these_energies": {"favours_the_defect": "most", "chemical_potentials_from_elements_at_0_K_eV": {"N": -1.03, "Zn": -0.48}, "in_equilibrium_with": ["N₂ gas at 1000 K and 1 bar", "solid Ca₃N₂ from the Materials Project"]}, "opposite_growth": {"chemical_potentials_from_elements_at_0_K_eV": {"N": -1.46, "Zn": -0.19}, "in_equilibrium_with": ["solid Ca₂N from the Materials Project", "solid CaZn₅ from the Materials Project"], "adds_to_formation_energy_eV": 0.72}}, "structure": {"cell": {"a": 3.571, "c": 12.503}, "sites": [["Ca", "4e", 0, 0, 0.3369], ["Zn", "2a", 0, 0, 0], ["N", "4e", 0, 0, 0.1456]], "relaxed_in": "r²SCAN", "starting_structure": "a measured one from the Crystallography Open Database"}, "ground_state": {"method": "r²SCAN", "program": "our DFT code", "energy_above_hull_meV_per_atom": 0, "magnetic_order": "none"}, "notes_on_the_results": {"notes": ["Aligned by the mean electrostatic potential, HSE06's valence-band top lies 0.48 eV below r²SCAN's, and its conduction-band bottom 0.15 eV above r²SCAN's, whose gap is 1.01 eV with the supercell's settings. Unless it is said below, a deep level stays put while those edges move, so its depth changes by that edge's shift.", "The formation energies and levels are from single points in our DFT code with r²SCAN, at the same k-point, on the structures that VASP relaxed: the perfect cell's and the defect's at charges of +3, +2 and +1. The elements' energies are our DFT code's too, as the chemical potentials are. The structures, the spins, the orbitals that decide which states count, the band masses and the relaxation that follows a capture are VASP's. So are r²SCAN's own gap and band edges above.", "The level (+3/+1) takes more than one electron at once (negative U), and there the charge +2 lies 0.12 eV higher. It isn't known whether the defect can turn negative.", "At a charge of +3, it has 2 N at 1.18 Å, where Zn had 2 N at 1.82 Å, and one N atom has moved 0.8 Å towards the defect's site. At a charge of +1, it has 2 N at 1.30 to 1.35 Å, where Zn had 2 N at 1.82 Å, and lies 0.6 Å off the site, and one N atom has moved 1.3 Å towards the defect's site.", "At a charge of +3 the defect can capture an electron from the conduction-band bottom, which frees 1.11 eV. Its luminescence isn't settled, since with the atoms held the charge of +2 didn't stay on the defect, so these numbers are only for information. The atoms then move, by 2.3 amu^½ Å in mass-weighted distance, and give 0.76 eV to phonons, so the emission peaks at 0.35 eV. Of that relaxation, 0.27 eV is the correction for the cell's size, mostly for the ions' polarisation beyond it. The motion and its forces are only those within the cell. By the forces that set off that motion, the phonons' mean energy is 25 meV, and so the Huang–Rhys factor is 31. That makes the band 0.32 eV wide at half its height in the cold, and 0.48 eV at 300 K. The two states' parabolas cross 0.04 eV up, which is the classical barrier to capture without light. Any error in HSE06's gap passes into these energies. This capture is at the level (+3/+2), 0.54 eV above the valence-band top and 1.11 eV below the conduction-band bottom. That isn't among the levels above, since the state at a charge of +2 misses being stable by 0.12 eV where it comes nearest. In that state, with one unpaired electron and 85% of the atoms' spin on three N, it has 2 N at 1.27 Å, where Zn had 2 N at 1.82 Å, and lies 0.4 Å off the site, and one N atom has moved 0.8 Å towards the defect's site.", "These further numbers aren't settled. With a calculated band mass of 1.2 free-electron masses, a hydrogen-like model would bind the electron at a charge of 0 by roughly 0.083 eV.", "No charge more negative than +1 was calculated. The defect may rearrange again to take more carriers, so which of those are stable isn't known.", "These numbers aren't settled, and are only for information. With the Fermi level at the valence-band top, the formation energy came out at 2.83 eV or less at a charge of 0. A bound isn't a run's energy, but that of the next charge with a weakly bound carrier added.", "The level (+3/+1) lies inside r²SCAN's own valence band, and would leave the gap if it moved with that edge to HSE06's. Only the nearest neighbours are listed, so longer bonds may be left out.", "The remaining notes are on the crystal's structure and ground state.", "At its size, the gap in r²SCAN is typically 20 to 40% too narrow, by our tests, and can be under half the real one."]}, "run_times": {"this_property": ["Our DFT code, r²SCAN single point, 5 runs: from 5 s (5 atoms, 147 k-points) to 40 s (60 atoms, 1 k-point, spin-polarised, charged cell) on 4 vCPUs, summing to 2.0 min.", "Our DFT code, HSE06 single point with band energies (5 atoms, 243 k-points, bands at 4 k-points): 34 s on 16 vCPUs (AMD EPYC).", "Our DFT code, r²SCAN single point with band energies (5 atoms, 243 k-points, bands at 4 k-points): 5 s on 4 vCPUs (AMD EPYC).", "Our DFT code, r²SCAN DFPT Γ-point phonons, permittivity and Born charges with their ground state (5 atoms, 288 k-points, further k-points of its own for the field's response): 30 s on 4 vCPUs (Intel Xeon 6975P-C).", "pydefect, finite-size charge corrections, 14 runs: 2 s each on 4 vCPUs (Intel Xeon), summing to 28 s.", "Its runs, timed or not, include those on the perfect crystal, and any on an element, but not those behind its hull of competing phases."]}}